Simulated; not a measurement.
{"material": "amorphous Hf₀.₅Si₀.₅O₁.₂₂N₀.₅₂ on 4H-SiC", "family": "amorphous insulators on GaN and silicon carbide", "design": {"channel": "4H-SiC", "host": "Si", "guest": "Hf", "share": 0.5, "nitrogen": 0.3}, "what": "one periodic stack of amorphous Hf₀.₅Si₀.₅O₁.₂₂N₀.₅₂ and 4H-SiC(0001), with two interfaces", "formula": "Hf20C120H24N24O56Si140", "method": "Quenched from the melt with the learned potential PET-MAD, and partly relaxed in r²SCAN with the channel's inner planes held. The barriers use this stack's line-up, HSE06 edges for the channel, and dielectric-dependent PBE0 edges for the vibrating glass. The channel is two mirrored halves, whose backs are capped with hydrogen and face each other across a gap.", "check_against_measurements": {"summary": "Barriers for holes were compared with 18 photoemission values from three groups, mostly of simple oxides on GaN. A change of insulator within one group's values was 0.63 eV off, against 1.03 eV for predicting no change, but among the metal oxides alone it was hardly better than predicting no change. Barriers for electrons failed the same check (1.6 eV off, no better than no change), and oxynitrides, the interface's own dipole and the other properties are unchecked.", "properties": {"barrier for holes": {"bar": "missed, with an error in a change of 0.63 eV, where 0.5 was allowed and predicting no change gives 1.03", "least_change_taken_as_resolved": "0.65 eV"}}, "failed": {"barrier for electrons": "an error in a change of 1.63 eV, against a bar of 0.50 and 1.60 for predicting no change"}}, "known_limit": "Against 12 measured cases on GaN and SiC, ten of this method's conduction edges were within about 0.8 eV, as often high as low. MgO's was about 3 eV too low, and that of an oxide of Al and Ti 1.5 eV too high. So a change in the barrier for electrons between insulators was no better than predicting none.", "caveats": ["By our own rule, a cell is partly crystallised if its cations' strongest Bragg peak is over half a perfect crystal's. Glassy ones have 0.15 to 0.4 of it, and some lie between.", "The hybrid's gaps of these glasses can miss those of real films by about 2 eV either way. Silica's is 9.9 eV against a measured 8.9 (Afanas'ev and Stesmans, 2000), and MgO's barriers on GaN are 2.3 eV for holes and 0.1 for electrons, against a measured 1.2 and 2.8 (Supardan and colleagues, 2019)."], "against_photoemission": "This very pair wasn't compared. In the check's Al₂Hf₂O₇ on 4H-SiC, the insulator's conduction edge over the channel's valence edge is 0.24 eV below one group's measured value, and the barrier for holes is 1.01 eV above one group's measured value. In the check's HfO₂ on 4H-SiC, the insulator's conduction edge over the channel's valence edge is 0.23 eV above one group's measured value, and the barrier for holes is 0.57 eV above one group's measured value. In the check's SiO₂ on 4H-SiC, the insulator's conduction edge over the channel's valence edge is 0.13 eV above one group's measured value, and the barrier for holes is 0.88 eV above one group's measured value. Nitrogen moves the valence edge, and this design may miss by another amount.", "quench_ps": 13.8, "partly_crystallised": false, "strongest_bragg_peak_of_the_cations": 0.317, "barriers_ev": {"electrons": 1.504, "holes": 0.847}, "r2scan_gap_at_one_k_point_ev": 2.846, "largest_force_left_ev_angstrom": 0.047, "structure_from_learned_potential": {"lattice_angstrom": [[9.228, 5.328, 0.0], [-9.228, 5.328, 0.0], [0.0, 0.0, 46.266]], "sites_fractional": [["Si", 0.0095, 0.5081, 0.5952], ["Si", 0.1691, 0.84, 0.592], ["Si", 0.9979, 0.0028, 0.5915], ["Si", 0.1693, 0.3354, 0.5918], ["Si", 0.3342, 0.6711, 0.5929], ["Si", 0.335, 0.1693, 0.5907], ["Si", 0.5002, 0.5, 0.5904], ["Si", 0.6639, 0.835, 0.5917], ["Si", 0.4946, 0.9974, 0.5898], ["Si", 0.6731, 0.3391, 0.5936], ["Si", 0.8452, 0.6789, 0.5944], ["Si", 0.8243, 0.1648, 0.5945], ["C", 0.1694, 0.6716, 0.5791], ["C", 0.3326, 0.0043, 0.5774], ["C", 0.1674, 0.1687, 0.5785], ["C", 0.3344, 0.5037, 0.5786], ["C", 0.4986, 0.833, 0.5774], ["C", 0.5033, 0.3353, 0.5787], ["C", 0.6707, 0.6681, 0.5799], ["C", 0.8314, 0.0036, 0.5791], ["C", 0.6643, 0.1687, 0.5789], ["C", 0.8402, 0.5077, 0.5806], ["C", 0.0027, 0.8391, 0.5782], ["C", 0.9985, 0.3336, 0.5815], ["Si", 0.1668, 0.6673, 0.5383], ["Si", 0.3329, 0.0007, 0.5371], ["Si", 0.1665, 0.1667, 0.5376], ["Si", 0.3334, 0.5011, 0.5377], ["Si", 0.4994, 0.8328, 0.5374], ["Si", 0.5009, 0.3334, 0.5377], ["Si", 0.6678, 0.6667, 0.5382], ["Si", 0.8327, 0.0012, 0.5381], ["Si", 0.6667, 0.1673, 0.538], ["Si", 0.835, 0.502, 0.5389], ["Si", 1.0, 0.8336, 0.5378], ["Si", 0.999, 0.3332, 0.5389], ["C", 0.1667, 0.5, 0.5244], ["C", 0.3333, 0.8333, 0.5244], ["C", 0.1667, 1.0, 0.5244], ["C", 0.3333, 0.3333, 0.5244], ["C", 0.5, 0.6667, 0.5244], ["C", 0.5, 0.1667, 0.5244], ["C", 0.6667, 0.5, 0.5244], ["C", 0.8333, 0.8333, 0.5244], ["C", 0.6667, 1.0, 0.5244], ["C", 0.8333, 0.3333, 0.5244], ["C", 0.0, 0.6667, 0.5244], ["C", 0.0, 0.1667, 0.5244], ["Si", 0.1667, 0.5, 0.4835], ["Si", 0.3333, 0.8333, 0.4835], ["Si", 0.1667, 1.0, 0.4835], ["Si", 0.3333, 0.3333, 0.4835], ["Si", 0.5, 0.6667, 0.4835], ["Si", 0.5, 0.1667, 0.4835], ["Si", 0.6667, 0.5, 0.4835], ["Si", 0.8333, 0.8333, 0.4835], ["Si", 0.6667, 1.0, 0.4835], ["Si", 0.8333, 0.3333, 0.4835], ["Si", 0.0, 0.6667, 0.4835], ["Si", 0.0, 0.1667, 0.4835], ["C", 0.1667, 0.6667, 0.4698], ["C", 0.3333, 0.0, 0.4698], ["C", 0.1667, 0.1667, 0.4698], ["C", 0.3333, 0.5, 0.4698], ["C", 0.5, 0.8333, 0.4698], ["C", 0.5, 0.3333, 0.4698], ["C", 0.6667, 0.6667, 0.4698], ["C", 0.8333, 0.0, 0.4698], ["C", 0.6667, 0.1667, 0.4698], ["C", 0.8333, 0.5, 0.4698], ["C", 0.0, 0.8333, 0.4698], ["C", 0.0, 0.3333, 0.4698], ["Si", 0.1667, 0.6667, 0.429], ["Si", 0.3333, 0.0, 0.429], ["Si", 0.1667, 0.1667, 0.429], ["Si", 0.3333, 0.5, 0.429], ["Si", 0.5, 0.8333, 0.429], ["Si", 0.5, 0.3333, 0.429], ["Si", 0.6667, 0.6667, 0.429], ["Si", 0.8333, 0.0, 0.429], ["Si", 0.6667, 0.1667, 0.429], ["Si", 0.8333, 0.5, 0.429], ["Si", 0.0, 0.8333, 0.429], ["Si", 0.0, 0.3333, 0.429], ["C", 1.0, 0.5, 0.4156], ["C", 0.1667, 0.8333, 0.4156], ["C", 0.0, 0.0, 0.4156], ["C", 0.1667, 0.3333, 0.4156], ["C", 0.3333, 0.6667, 0.4156], ["C", 0.3333, 0.1667, 0.4156], ["C", 0.5, 0.5, 0.4156], ["C", 0.6667, 0.8333, 0.4156], ["C", 0.5, 1.0, 0.4156], ["C", 0.6667, 0.3333, 0.4156], ["C", 0.8333, 0.6667, 0.4156], ["C", 0.8333, 0.1667, 0.4156], ["Si", 1.0, 0.5, 0.3746], ["Si", 0.1667, 0.8333, 0.3746], ["Si", 0.0, 0.0, 0.3746], ["Si", 0.1667, 0.3333, 0.3746], ["Si", 0.3333, 0.6667, 0.3746], ["Si", 0.3333, 0.1667, 0.3746], ["Si", 0.5, 0.5, 0.3746], ["Si", 0.6667, 0.8333, 0.3746], ["Si", 0.5, 1.0, 0.3746], ["Si", 0.6667, 0.3333, 0.3746], ["Si", 0.8333, 0.6667, 0.3746], ["Si", 0.8333, 0.1667, 0.3746], ["C", 0.1667, 0.6667, 0.361], ["C", 0.3333, 0.0, 0.361], ["C", 0.1667, 0.1667, 0.361], ["C", 0.3333, 0.5, 0.361], ["C", 0.5, 0.8333, 0.361], ["C", 0.5, 0.3333, 0.361], ["C", 0.6667, 0.6667, 0.361], ["C", 0.8333, 0.0, 0.361], ["C", 0.6667, 0.1667, 0.361], ["C", 0.8333, 0.5, 0.361], ["C", 0.0, 0.8333, 0.361], ["C", 0.0, 0.3333, 0.361], ["H", 0.1667, 0.6667, 0.3379], ["H", 0.3333, 0.0, 0.3379], ["H", 0.1667, 0.1667, 0.3379], ["H", 0.3333, 0.5, 0.3379], ["H", 0.5, 0.8333, 0.3379], ["H", 0.5, 0.3333, 0.3379], ["H", 0.6667, 0.6667, 0.3379], ["H", 0.8333, 0.0, 0.3379], ["H", 0.6667, 0.1667, 0.3379], ["H", 0.8333, 0.5, 0.3379], ["H", 0.0, 0.8333, 0.3379], ["H", 0.0, 0.3333, 0.3379], ["Si", 0.9976, 0.4938, 0.0007], ["Si", 0.1632, 0.833, 0.0008], ["Si", 0.001, 0.0013, 0.001], ["Si", 0.1668, 0.3348, 0.0004], ["Si", 0.3292, 0.6775, 0.997], ["Si", 0.3371, 0.1676, 0.0008], ["Si", 0.5014, 0.5019, 0.9998], ["Si", 0.6646, 0.8305, 0.9981], ["Si", 0.5061, 0.0017, 0.0], ["Si", 0.6682, 0.3352, 0.0011], ["Si", 0.8362, 0.6649, 0.999], ["Si", 0.8369, 0.1657, 0.0001], ["C", 0.1622, 0.6644, 0.0133], ["C", 0.3363, 0.0004, 0.013], ["C", 0.1709, 0.1694, 0.0135], ["C", 0.335, 0.506, 0.0111], ["C", 0.5009, 0.8336, 0.0135], ["C", 0.5021, 0.3356, 0.0139], ["C", 0.6689, 0.6665, 0.0122], ["C", 0.8309, 0.9974, 0.0131], ["C", 0.6704, 0.1703, 0.0129], ["C", 0.8335, 0.4995, 0.0137], ["C", 0.9968, 0.8322, 0.0142], ["C", 0.001, 0.3313, 0.0149], ["Si", 0.1663, 0.6661, 0.0542], ["Si", 0.3339, 0.9998, 0.0543], ["Si", 0.1675, 0.1672, 0.0545], ["Si", 0.3339, 0.5019, 0.0535], ["Si", 0.5, 0.8329, 0.054], ["Si", 0.5006, 0.3339, 0.0548], ["Si", 0.6673, 0.6671, 0.0539], ["Si", 0.8322, 0.9991, 0.0542], ["Si", 0.6675, 0.1674, 0.0544], ["Si", 0.8334, 0.5001, 0.0547], ["Si", 0.9988, 0.8326, 0.0546], ["Si", 0.0003, 0.333, 0.055], ["C", 0.1667, 0.5, 0.0679], ["C", 0.3333, 0.8333, 0.0679], ["C", 0.1667, 1.0, 0.0679], ["C", 0.3333, 0.3333, 0.0679], ["C", 0.5, 0.6667, 0.0679], ["C", 0.5, 0.1667, 0.0679], ["C", 0.6667, 0.5, 0.0679], ["C", 0.8333, 0.8333, 0.0679], ["C", 0.6667, 1.0, 0.0679], ["C", 0.8333, 0.3333, 0.0679], ["C", 0.0, 0.6667, 0.0679], ["C", 0.0, 0.1667, 0.0679], ["Si", 0.1667, 0.5, 0.1088], ["Si", 0.3333, 0.8333, 0.1088], ["Si", 0.1667, 1.0, 0.1088], ["Si", 0.3333, 0.3333, 0.1088], ["Si", 0.5, 0.6667, 0.1088], ["Si", 0.5, 0.1667, 0.1088], ["Si", 0.6667, 0.5, 0.1088], ["Si", 0.8333, 0.8333, 0.1088], ["Si", 0.6667, 1.0, 0.1088], ["Si", 0.8333, 0.3333, 0.1088], ["Si", 0.0, 0.6667, 0.1088], ["Si", 0.0, 0.1667, 0.1088], ["C", 0.1667, 0.6667, 0.1225], ["C", 0.3333, 0.0, 0.1225], ["C", 0.1667, 0.1667, 0.1225], ["C", 0.3333, 0.5, 0.1225], ["C", 0.5, 0.8333, 0.1225], ["C", 0.5, 0.3333, 0.1225], ["C", 0.6667, 0.6667, 0.1225], ["C", 0.8333, 0.0, 0.1225], ["C", 0.6667, 0.1667, 0.1225], ["C", 0.8333, 0.5, 0.1225], ["C", 0.0, 0.8333, 0.1225], ["C", 0.0, 0.3333, 0.1225], ["Si", 0.1667, 0.6667, 0.1633], ["Si", 0.3333, 0.0, 0.1633], ["Si", 0.1667, 0.1667, 0.1633], ["Si", 0.3333, 0.5, 0.1633], ["Si", 0.5, 0.8333, 0.1633], ["Si", 0.5, 0.3333, 0.1633], ["Si", 0.6667, 0.6667, 0.1633], ["Si", 0.8333, 0.0, 0.1633], ["Si", 0.6667, 0.1667, 0.1633], ["Si", 0.8333, 0.5, 0.1633], ["Si", 0.0, 0.8333, 0.1633], ["Si", 0.0, 0.3333, 0.1633], ["C", 1.0, 0.5, 0.1768], ["C", 0.1667, 0.8333, 0.1768], ["C", 0.0, 0.0, 0.1768], ["C", 0.1667, 0.3333, 0.1768], ["C", 0.3333, 0.6667, 0.1768], ["C", 0.3333, 0.1667, 0.1768], ["C", 0.5, 0.5, 0.1768], ["C", 0.6667, 0.8333, 0.1768], ["C", 0.5, 1.0, 0.1768], ["C", 0.6667, 0.3333, 0.1768], ["C", 0.8333, 0.6667, 0.1768], ["C", 0.8333, 0.1667, 0.1768], ["Si", 1.0, 0.5, 0.2177], ["Si", 0.1667, 0.8333, 0.2177], ["Si", 0.0, 0.0, 0.2177], ["Si", 0.1667, 0.3333, 0.2177], ["Si", 0.3333, 0.6667, 0.2177], ["Si", 0.3333, 0.1667, 0.2177], ["Si", 0.5, 0.5, 0.2177], ["Si", 0.6667, 0.8333, 0.2177], ["Si", 0.5, 1.0, 0.2177], ["Si", 0.6667, 0.3333, 0.2177], ["Si", 0.8333, 0.6667, 0.2177], ["Si", 0.8333, 0.1667, 0.2177], ["C", 0.1667, 0.6667, 0.2313], ["C", 0.3333, 0.0, 0.2313], ["C", 0.1667, 0.1667, 0.2313], ["C", 0.3333, 0.5, 0.2313], ["C", 0.5, 0.8333, 0.2313], ["C", 0.5, 0.3333, 0.2313], ["C", 0.6667, 0.6667, 0.2313], ["C", 0.8333, 0.0, 0.2313], ["C", 0.6667, 0.1667, 0.2313], ["C", 0.8333, 0.5, 0.2313], ["C", 0.0, 0.8333, 0.2313], ["C", 0.0, 0.3333, 0.2313], ["H", 0.1667, 0.6667, 0.2544], ["H", 0.3333, 0.0, 0.2544], ["H", 0.1667, 0.1667, 0.2544], ["H", 0.3333, 0.5, 0.2544], ["H", 0.5, 0.8333, 0.2544], ["H", 0.5, 0.3333, 0.2544], ["H", 0.6667, 0.6667, 0.2544], ["H", 0.8333, 0.0, 0.2544], ["H", 0.6667, 0.1667, 0.2544], ["H", 0.8333, 0.5, 0.2544], ["H", 0.0, 0.8333, 0.2544], ["H", 0.0, 0.3333, 0.2544], ["O", 0.4815, 0.3359, 0.9161], ["Si", 0.3337, 0.3302, 0.6422], ["Si", 0.3983, 0.2539, 0.8354], ["Si", 0.2808, 0.7602, 0.9255], ["Si", 0.9661, 0.89, 0.653], ["O", 0.4654, 0.9729, 0.6244], ["O", 0.2659, 0.5498, 0.824], ["N", 0.9688, 0.4584, 0.9635], ["O", 0.6637, 0.7915, 0.8436], ["O", 0.5535, 0.0996, 0.6675], ["O", 0.1984, 0.337, 0.627], ["Hf", 0.3127, 0.9978, 0.6578], ["O", 0.0102, 0.5665, 0.6885], ["O", 0.3125, 0.7481, 0.7869], ["Si", 0.1806, 0.4153, 0.7381], ["Hf", 0.8251, 0.8231, 0.8706], ["Hf", 0.1694, 0.937, 0.8744], ["O", 0.377, 0.0916, 0.7002], ["O", 0.8252, 0.8514, 0.6741], ["Si", 0.6652, 0.7375, 0.8115], ["O", 0.1837, 0.2707, 0.7316], ["N", 0.9713, 0.7603, 0.8565], ["O", 0.367, 0.1889, 0.965], ["N", 0.2071, 0.8564, 0.911], ["N", 0.3373, 0.4241, 0.8779], ["Hf", 0.8647, 0.5226, 0.6544], ["N", 0.0325, 0.5261, 0.6323], ["O", 0.5381, 0.0061, 0.9651], ["N", 0.7831, 0.3345, 0.8455], ["O", 0.1311, 0.8827, 0.7995], ["N", 0.8762, 0.4899, 0.9111], ["Si", 0.8312, 0.5809, 0.7944], ["N", 0.327, 0.3327, 0.6774], ["Hf", 0.2109, 0.121, 0.7085], ["N", 0.1037, 0.2953, 0.8437], ["N", 0.8674, 0.7067, 0.6331], ["O", 0.2718, 0.5001, 0.7665], ["O", 0.1284, 0.9846, 0.7404], ["O", 0.7187, 0.1892, 0.7349], ["O", 0.605, 0.9106, 0.7425], ["Hf", 0.7155, 0.698, 0.9334], ["O", 0.5093, 0.4823, 0.9634], ["Si", 0.3951, 0.4957, 0.6945], ["Hf", 0.8279, 0.5192, 0.868], ["Hf", 0.7449, 0.8873, 0.7154], ["N", 0.5864, 0.0251, 0.7984], ["O", 0.4498, 0.1738, 0.8125], ["N", 0.6426, 0.8134, 0.9604], ["O", 0.1762, 0.8623, 0.6266], ["Si", 0.4971, 0.3326, 0.9501], ["N", 0.0132, 0.3137, 0.9135], ["O", 0.1513, 0.8397, 0.9666], ["Si", 0.0303, 0.4763, 0.9022], ["Si", 0.5007, 0.4349, 0.8863], ["O", 0.8065, 0.3136, 0.6768], ["O", 0.4058, 0.0052, 0.7517], ["O", 0.6373, 0.9554, 0.6897], ["Hf", 0.5333, 0.0383, 0.7185], ["O", 0.4855, 0.4769, 0.6273], ["O", 0.4597, 0.8437, 0.9168], ["O", 0.0413, 0.0811, 0.8017], ["O", 0.0309, 0.5106, 0.8679], ["Hf", 0.5155, 0.8569, 0.6549], ["Si", 0.2844, 0.427, 0.8427], ["Hf", 0.9833, 0.3991, 0.8277], ["Si", 0.0816, 0.7643, 0.8266], ["O", 0.8574, 0.1745, 0.9647], ["N", 0.4868, 0.6556, 0.676], ["O", 0.2399, 0.8471, 0.8432], ["O", 0.7875, 0.1524, 0.6301], ["O", 0.7253, 0.4144, 0.7858], ["N", 0.1184, 0.9773, 0.6735], ["O", 0.9891, 0.0015, 0.6266], ["Si", 0.6678, 0.5482, 0.7157], ["O", 0.3321, 0.6729, 0.6288], ["O", 0.0254, 0.4049, 0.7402], ["N", 0.2368, 0.1308, 0.8489], ["N", 0.6463, 0.8244, 0.6279], ["O", 0.2536, 0.5126, 0.7068], ["O", 0.1861, 0.5958, 0.9142], ["Hf", 0.3713, 0.9533, 0.7919], ["O", 0.1745, 0.096, 0.9095], ["O", 0.7027, 0.5443, 0.6807], ["N", 0.6927, 0.346, 0.6306], ["N", 0.6648, 0.5899, 0.8913], ["Hf", 0.0768, 0.9225, 0.9363], ["N", 0.8351, 0.6404, 0.9608], ["Si", 0.8487, 0.497, 0.9469], ["O", 0.7388, 0.7107, 0.727], ["Hf", 0.6701, 0.24, 0.8095], ["O", 0.3131, 0.8157, 0.6743], ["O", 0.5276, 0.341, 0.8602], ["O", 0.511, 0.6625, 0.7952], ["Hf", 0.123, 0.2277, 0.8892], ["O", 0.8953, 0.7039, 0.7701], ["Hf", 0.6526, 0.6674, 0.6515], ["Si", 0.3441, 0.6195, 0.7921], ["O", 0.3789, 0.3836, 0.8209], ["N", 0.8846, 0.8498, 0.9139], ["O", 0.146, 0.3357, 0.9651], ["Hf", 0.1888, 0.6022, 0.6649], ["O", 0.6623, 0.3508, 0.9617], ["N", 0.9739, 0.0336, 0.8643], ["O", 0.7317, 0.6265, 0.8154], ["O", 0.7743, 0.8747, 0.7909], ["Hf", 0.8601, 0.3837, 0.7184], ["Si", 0.0789, 0.123, 0.835], ["Hf", 0.992, 0.9202, 0.7719], ["O", 0.4944, 0.4832, 0.7203], ["Hf", 0.7505, 0.0422, 0.7745], ["O", 0.7395, 0.4629, 0.7298], ["Si", 0.7003, 0.214, 0.6501], ["Si", 0.9971, 0.3153, 0.9501], ["N", 0.9759, 0.5902, 0.8146], ["Si", 0.511, 0.8523, 0.9505], ["O", 0.012, 0.0099, 0.9665], ["O", 0.3392, 0.1856, 0.628], ["O", 0.8909, 0.016, 0.7433], ["O", 0.8672, 0.2478, 0.7962], ["N", 0.3373, 0.7259, 0.9614]]}, "structure_after_r2scan": {"lattice_angstrom": [[9.228, 5.328, 0.0], [-9.228, 5.328, 0.0], [0.0, 0.0, 46.266]], "sites_fractional": [["Si", 0.0085, 0.5061, 0.5949], ["Si", 0.1673, 0.8382, 0.5917], ["Si", 0.9967, 0.0006, 0.5917], ["Si", 0.1682, 0.3336, 0.5919], ["Si", 0.3326, 0.6695, 0.5922], ["Si", 0.3334, 0.1668, 0.5904], ["Si", 0.4979, 0.4965, 0.5904], ["Si", 0.6623, 0.833, 0.5924], ["Si", 0.4927, 0.9956, 0.5899], ["Si", 0.6709, 0.3357, 0.5938], ["Si", 0.8428, 0.6765, 0.5944], ["Si", 0.8244, 0.1632, 0.5942], ["C", 0.168, 0.6704, 0.5786], ["C", 0.3315, 0.0026, 0.5772], ["C", 0.1657, 0.1667, 0.5785], ["C", 0.3332, 0.5017, 0.5785], ["C", 0.4983, 0.8324, 0.5775], ["C", 0.5019, 0.3328, 0.5785], ["C", 0.6681, 0.6659, 0.5801], ["C", 0.8304, 0.0014, 0.5793], ["C", 0.6632, 0.1663, 0.5789], ["C", 0.838, 0.5051, 0.5807], ["C", 0.0009, 0.8372, 0.5781], ["C", 0.998, 0.332, 0.5813], ["Si", 0.1666, 0.6672, 0.5381], ["Si", 0.3327, 0.0005, 0.5371], ["Si", 0.1661, 0.1662, 0.5377], ["Si", 0.3332, 0.5007, 0.5377], ["Si", 0.4996, 0.8328, 0.5374], ["Si", 0.5009, 0.3329, 0.5377], ["Si", 0.6674, 0.6663, 0.5384], ["Si", 0.8324, 0.0005, 0.5383], ["Si", 0.6663, 0.1667, 0.5381], ["Si", 0.8346, 0.5015, 0.539], ["Si", 0.9997, 0.8333, 0.5378], ["Si", 0.9991, 0.3328, 0.5389], ["C", 0.1667, 0.5, 0.5244], ["C", 0.3333, 0.8333, 0.5244], ["C", 0.1667, 1.0, 0.5244], ["C", 0.3333, 0.3333, 0.5244], ["C", 0.5, 0.6667, 0.5244], ["C", 0.5, 0.1667, 0.5244], ["C", 0.6667, 0.5, 0.5244], ["C", 0.8333, 0.8333, 0.5244], ["C", 0.6667, 1.0, 0.5244], ["C", 0.8333, 0.3333, 0.5244], ["C", 0.0, 0.6667, 0.5244], ["C", 0.0, 0.1667, 0.5244], ["Si", 0.1667, 0.5, 0.4835], ["Si", 0.3333, 0.8333, 0.4835], ["Si", 0.1667, 1.0, 0.4835], ["Si", 0.3333, 0.3333, 0.4835], ["Si", 0.5, 0.6667, 0.4835], ["Si", 0.5, 0.1667, 0.4835], ["Si", 0.6667, 0.5, 0.4835], ["Si", 0.8333, 0.8333, 0.4835], ["Si", 0.6667, 1.0, 0.4835], ["Si", 0.8333, 0.3333, 0.4835], ["Si", 0.0, 0.6667, 0.4835], ["Si", 0.0, 0.1667, 0.4835], ["C", 0.1667, 0.6667, 0.4698], ["C", 0.3333, 0.0, 0.4698], ["C", 0.1667, 0.1667, 0.4698], ["C", 0.3333, 0.5, 0.4698], ["C", 0.5, 0.8333, 0.4698], ["C", 0.5, 0.3333, 0.4698], ["C", 0.6667, 0.6667, 0.4698], ["C", 0.8333, 0.0, 0.4698], ["C", 0.6667, 0.1667, 0.4698], ["C", 0.8333, 0.5, 0.4698], ["C", 0.0, 0.8333, 0.4698], ["C", 0.0, 0.3333, 0.4698], ["Si", 0.1667, 0.6667, 0.429], ["Si", 0.3333, 0.0, 0.429], ["Si", 0.1667, 0.1667, 0.429], ["Si", 0.3333, 0.5, 0.429], ["Si", 0.5, 0.8333, 0.429], ["Si", 0.5, 0.3333, 0.429], ["Si", 0.6667, 0.6667, 0.429], ["Si", 0.8333, 0.0, 0.429], ["Si", 0.6667, 0.1667, 0.429], ["Si", 0.8333, 0.5, 0.429], ["Si", 0.0, 0.8333, 0.429], ["Si", 0.0, 0.3333, 0.429], ["C", 1.0, 0.5, 0.4156], ["C", 0.1667, 0.8333, 0.4156], ["C", 0.0, 0.0, 0.4156], ["C", 0.1667, 0.3333, 0.4156], ["C", 0.3333, 0.6667, 0.4156], ["C", 0.3333, 0.1667, 0.4156], ["C", 0.5, 0.5, 0.4156], ["C", 0.6667, 0.8333, 0.4156], ["C", 0.5, 1.0, 0.4156], ["C", 0.6667, 0.3333, 0.4156], ["C", 0.8333, 0.6667, 0.4156], ["C", 0.8333, 0.1667, 0.4156], ["Si", 1.0, 0.5, 0.3746], ["Si", 0.1667, 0.8333, 0.3746], ["Si", 0.0, 0.0, 0.3746], ["Si", 0.1667, 0.3333, 0.3746], ["Si", 0.3333, 0.6667, 0.3746], ["Si", 0.3333, 0.1667, 0.3746], ["Si", 0.5, 0.5, 0.3746], ["Si", 0.6667, 0.8333, 0.3746], ["Si", 0.5, 1.0, 0.3746], ["Si", 0.6667, 0.3333, 0.3746], ["Si", 0.8333, 0.6667, 0.3746], ["Si", 0.8333, 0.1667, 0.3746], ["C", 0.1667, 0.6667, 0.361], ["C", 0.3333, 0.0, 0.361], ["C", 0.1667, 0.1667, 0.361], ["C", 0.3333, 0.5, 0.361], ["C", 0.5, 0.8333, 0.361], ["C", 0.5, 0.3333, 0.361], ["C", 0.6667, 0.6667, 0.361], ["C", 0.8333, 0.0, 0.361], ["C", 0.6667, 0.1667, 0.361], ["C", 0.8333, 0.5, 0.361], ["C", 0.0, 0.8333, 0.361], ["C", 0.0, 0.3333, 0.361], ["H", 0.1667, 0.6667, 0.3379], ["H", 0.3333, 0.0, 0.3379], ["H", 0.1667, 0.1667, 0.3379], ["H", 0.3333, 0.5, 0.3379], ["H", 0.5, 0.8333, 0.3379], ["H", 0.5, 0.3333, 0.3379], ["H", 0.6667, 0.6667, 0.3379], ["H", 0.8333, 0.0, 0.3379], ["H", 0.6667, 0.1667, 0.3379], ["H", 0.8333, 0.5, 0.3379], ["H", 0.0, 0.8333, 0.3379], ["H", 0.0, 0.3333, 0.3379], ["Si", 0.9973, 0.4919, 0.0008], ["Si", 0.1632, 0.8315, 0.001], ["Si", 0.0003, 0.9991, 0.0009], ["Si", 0.1657, 0.3325, 0.0007], ["Si", 0.3285, 0.6745, 0.9972], ["Si", 0.3353, 0.1651, 0.0012], ["Si", 0.5, 0.4988, 1.0], ["Si", 0.6639, 0.8286, 0.9981], ["Si", 0.5046, 0.9993, 0.0001], ["Si", 0.6669, 0.3324, 0.0011], ["Si", 0.8357, 0.6619, 0.999], ["Si", 0.8358, 0.1633, 0.0003], ["C", 0.1617, 0.6627, 0.0134], ["C", 0.3357, 0.9986, 0.0133], ["C", 0.1694, 0.1673, 0.0137], ["C", 0.3341, 0.5035, 0.0113], ["C", 0.4999, 0.8314, 0.0136], ["C", 0.5011, 0.3332, 0.0142], ["C", 0.6682, 0.6642, 0.0121], ["C", 0.8304, 0.9956, 0.0132], ["C", 0.6692, 0.1679, 0.013], ["C", 0.8328, 0.4969, 0.0138], ["C", 0.9965, 0.8304, 0.0143], ["C", 0.0001, 0.3296, 0.0151], ["Si", 0.166, 0.6656, 0.0541], ["Si", 0.3338, 0.9995, 0.0543], ["Si", 0.1671, 0.1668, 0.0545], ["Si", 0.3337, 0.5015, 0.0535], ["Si", 0.4998, 0.8325, 0.054], ["Si", 0.5004, 0.3335, 0.0549], ["Si", 0.6673, 0.6668, 0.0538], ["Si", 0.8321, 0.9987, 0.0541], ["Si", 0.6673, 0.167, 0.0544], ["Si", 0.8333, 0.4997, 0.0546], ["Si", 0.9985, 0.8321, 0.0545], ["Si", 0.0, 0.3327, 0.055], ["C", 0.1667, 0.5, 0.0679], ["C", 0.3333, 0.8333, 0.0679], ["C", 0.1667, 1.0, 0.0679], ["C", 0.3333, 0.3333, 0.0679], ["C", 0.5, 0.6667, 0.0679], ["C", 0.5, 0.1667, 0.0679], ["C", 0.6667, 0.5, 0.0679], ["C", 0.8333, 0.8333, 0.0679], ["C", 0.6667, 1.0, 0.0679], ["C", 0.8333, 0.3333, 0.0679], ["C", 0.0, 0.6667, 0.0679], ["C", 0.0, 0.1667, 0.0679], ["Si", 0.1667, 0.5, 0.1088], ["Si", 0.3333, 0.8333, 0.1088], ["Si", 0.1667, 1.0, 0.1088], ["Si", 0.3333, 0.3333, 0.1088], ["Si", 0.5, 0.6667, 0.1088], ["Si", 0.5, 0.1667, 0.1088], ["Si", 0.6667, 0.5, 0.1088], ["Si", 0.8333, 0.8333, 0.1088], ["Si", 0.6667, 1.0, 0.1088], ["Si", 0.8333, 0.3333, 0.1088], ["Si", 0.0, 0.6667, 0.1088], ["Si", 0.0, 0.1667, 0.1088], ["C", 0.1667, 0.6667, 0.1225], ["C", 0.3333, 0.0, 0.1225], ["C", 0.1667, 0.1667, 0.1225], ["C", 0.3333, 0.5, 0.1225], ["C", 0.5, 0.8333, 0.1225], ["C", 0.5, 0.3333, 0.1225], ["C", 0.6667, 0.6667, 0.1225], ["C", 0.8333, 0.0, 0.1225], ["C", 0.6667, 0.1667, 0.1225], ["C", 0.8333, 0.5, 0.1225], ["C", 0.0, 0.8333, 0.1225], ["C", 0.0, 0.3333, 0.1225], ["Si", 0.1667, 0.6667, 0.1633], ["Si", 0.3333, 0.0, 0.1633], ["Si", 0.1667, 0.1667, 0.1633], ["Si", 0.3333, 0.5, 0.1633], ["Si", 0.5, 0.8333, 0.1633], ["Si", 0.5, 0.3333, 0.1633], ["Si", 0.6667, 0.6667, 0.1633], ["Si", 0.8333, 0.0, 0.1633], ["Si", 0.6667, 0.1667, 0.1633], ["Si", 0.8333, 0.5, 0.1633], ["Si", 0.0, 0.8333, 0.1633], ["Si", 0.0, 0.3333, 0.1633], ["C", 1.0, 0.5, 0.1768], ["C", 0.1667, 0.8333, 0.1768], ["C", 0.0, 0.0, 0.1768], ["C", 0.1667, 0.3333, 0.1768], ["C", 0.3333, 0.6667, 0.1768], ["C", 0.3333, 0.1667, 0.1768], ["C", 0.5, 0.5, 0.1768], ["C", 0.6667, 0.8333, 0.1768], ["C", 0.5, 1.0, 0.1768], ["C", 0.6667, 0.3333, 0.1768], ["C", 0.8333, 0.6667, 0.1768], ["C", 0.8333, 0.1667, 0.1768], ["Si", 1.0, 0.5, 0.2177], ["Si", 0.1667, 0.8333, 0.2177], ["Si", 0.0, 0.0, 0.2177], ["Si", 0.1667, 0.3333, 0.2177], ["Si", 0.3333, 0.6667, 0.2177], ["Si", 0.3333, 0.1667, 0.2177], ["Si", 0.5, 0.5, 0.2177], ["Si", 0.6667, 0.8333, 0.2177], ["Si", 0.5, 1.0, 0.2177], ["Si", 0.6667, 0.3333, 0.2177], ["Si", 0.8333, 0.6667, 0.2177], ["Si", 0.8333, 0.1667, 0.2177], ["C", 0.1667, 0.6667, 0.2313], ["C", 0.3333, 0.0, 0.2313], ["C", 0.1667, 0.1667, 0.2313], ["C", 0.3333, 0.5, 0.2313], ["C", 0.5, 0.8333, 0.2313], ["C", 0.5, 0.3333, 0.2313], ["C", 0.6667, 0.6667, 0.2313], ["C", 0.8333, 0.0, 0.2313], ["C", 0.6667, 0.1667, 0.2313], ["C", 0.8333, 0.5, 0.2313], ["C", 0.0, 0.8333, 0.2313], ["C", 0.0, 0.3333, 0.2313], ["H", 0.1667, 0.6667, 0.2544], ["H", 0.3333, 0.0, 0.2544], ["H", 0.1667, 0.1667, 0.2544], ["H", 0.3333, 0.5, 0.2544], ["H", 0.5, 0.8333, 0.2544], ["H", 0.5, 0.3333, 0.2544], ["H", 0.6667, 0.6667, 0.2544], ["H", 0.8333, 0.0, 0.2544], ["H", 0.6667, 0.1667, 0.2544], ["H", 0.8333, 0.5, 0.2544], ["H", 0.0, 0.8333, 0.2544], ["H", 0.0, 0.3333, 0.2544], ["O", 0.4786, 0.3248, 0.9168], ["Si", 0.3312, 0.3231, 0.6421], ["Si", 0.4046, 0.2396, 0.8365], ["Si", 0.2792, 0.7522, 0.9255], ["Si", 0.9608, 0.8829, 0.6528], ["O", 0.4587, 0.9695, 0.6243], ["O", 0.2731, 0.5361, 0.8241], ["N", 0.9678, 0.4537, 0.9637], ["O", 0.6543, 0.7447, 0.8435], ["O", 0.5626, 0.0826, 0.6676], ["O", 0.1978, 0.3355, 0.6272], ["Hf", 0.3092, 0.9893, 0.6574], ["O", 0.0116, 0.5601, 0.6877], ["O", 0.3232, 0.7319, 0.7865], ["Si", 0.1708, 0.3937, 0.7383], ["Hf", 0.8241, 0.8095, 0.8705], ["Hf", 0.1644, 0.922, 0.8744], ["O", 0.3761, 0.0774, 0.7], ["O", 0.8227, 0.8494, 0.6746], ["Si", 0.6619, 0.6951, 0.8112], ["O", 0.1751, 0.2494, 0.7316], ["N", 0.9663, 0.7419, 0.8561], ["O", 0.363, 0.1845, 0.9655], ["N", 0.2039, 0.8472, 0.9115], ["N", 0.3371, 0.4113, 0.8784], ["Hf", 0.8661, 0.5188, 0.6543], ["N", 0.0315, 0.5223, 0.6318], ["O", 0.5354, 0.0024, 0.9652], ["N", 0.7845, 0.3193, 0.8452], ["O", 0.1355, 0.8667, 0.8005], ["N", 0.8755, 0.4812, 0.911], ["Si", 0.8403, 0.5563, 0.7929], ["N", 0.3214, 0.316, 0.6772], ["Hf", 0.2082, 0.1034, 0.7091], ["N", 0.108, 0.281, 0.8439], ["N", 0.8612, 0.7014, 0.633], ["O", 0.2628, 0.4757, 0.767], ["O", 0.1341, 0.9636, 0.7404], ["O", 0.7091, 0.1912, 0.7284], ["O", 0.6318, 0.9259, 0.7463], ["Hf", 0.7139, 0.693, 0.9337], ["O", 0.5071, 0.4772, 0.9636], ["Si", 0.3851, 0.4786, 0.6942], ["Hf", 0.822, 0.5014, 0.8671], ["Hf", 0.7549, 0.8901, 0.717], ["N", 0.5945, 0.0035, 0.8021], ["O", 0.4596, 0.1605, 0.8141], ["N", 0.6405, 0.8097, 0.9605], ["O", 0.171, 0.8596, 0.6263], ["Si", 0.4951, 0.3266, 0.9507], ["N", 0.0131, 0.3057, 0.9138], ["O", 0.1512, 0.8362, 0.9669], ["Si", 0.0293, 0.4678, 0.9024], ["Si", 0.5005, 0.4249, 0.8873], ["O", 0.8092, 0.314, 0.6759], ["O", 0.414, 0.9986, 0.7549], ["O", 0.6039, 0.91, 0.6937], ["Hf", 0.5289, 0.0236, 0.7197], ["O", 0.4837, 0.469, 0.627], ["O", 0.4581, 0.8374, 0.9168], ["O", 0.0356, 0.0621, 0.8021], ["O", 0.0279, 0.4961, 0.868], ["Hf", 0.5087, 0.8516, 0.6547], ["Si", 0.2885, 0.4131, 0.8429], ["Hf", 0.9865, 0.3837, 0.8282], ["Si", 0.0823, 0.7465, 0.8271], ["O", 0.8565, 0.1705, 0.965], ["N", 0.4619, 0.6299, 0.6729], ["O", 0.2377, 0.8283, 0.8447], ["O", 0.7898, 0.1501, 0.6298], ["O", 0.7493, 0.3904, 0.7827], ["N", 0.1138, 0.966, 0.6737], ["O", 0.9868, 0.9972, 0.6269], ["Si", 0.6634, 0.5444, 0.7158], ["O", 0.3298, 0.6719, 0.6277], ["O", 0.0153, 0.3823, 0.7403], ["N", 0.24, 0.1159, 0.8489], ["N", 0.6434, 0.8208, 0.6286], ["O", 0.2456, 0.4936, 0.7078], ["O", 0.1863, 0.5876, 0.9141], ["Hf", 0.3799, 0.934, 0.7941], ["O", 0.1729, 0.0867, 0.9095], ["O", 0.7022, 0.5465, 0.681], ["N", 0.6891, 0.3394, 0.6308], ["N", 0.6642, 0.579, 0.8929], ["Hf", 0.0762, 0.9166, 0.9366], ["N", 0.8345, 0.6354, 0.9608], ["Si", 0.8517, 0.4953, 0.9466], ["O", 0.7255, 0.7056, 0.7281], ["Hf", 0.6756, 0.2209, 0.8093], ["O", 0.3031, 0.8032, 0.673], ["O", 0.5324, 0.3312, 0.8617], ["O", 0.5125, 0.6331, 0.7933], ["Hf", 0.1219, 0.2175, 0.8895], ["O", 0.9018, 0.6837, 0.7695], ["Hf", 0.6446, 0.6598, 0.6518], ["Si", 0.3467, 0.5978, 0.7916], ["O", 0.3839, 0.3681, 0.8218], ["N", 0.8843, 0.8394, 0.9138], ["O", 0.1451, 0.3328, 0.9654], ["Hf", 0.1908, 0.5909, 0.6641], ["O", 0.6583, 0.3447, 0.9623], ["N", 0.9761, 0.0189, 0.8642], ["O", 0.7257, 0.5817, 0.814], ["O", 0.7803, 0.8381, 0.7934], ["Hf", 0.8607, 0.3854, 0.7181], ["Si", 0.082, 0.1086, 0.835], ["Hf", 0.9998, 0.8997, 0.7721], ["O", 0.4889, 0.4728, 0.7197], ["Hf", 0.7668, 0.0147, 0.7809], ["O", 0.7406, 0.4656, 0.7299], ["Si", 0.7019, 0.2098, 0.6501], ["Si", 0.9958, 0.3105, 0.9503], ["N", 0.9839, 0.5745, 0.8144], ["Si", 0.5096, 0.849, 0.9506], ["O", 0.0103, 0.005, 0.9664], ["O", 0.336, 0.1792, 0.6276], ["O", 0.902, 0.0016, 0.7466], ["O", 0.8743, 0.2254, 0.7984], ["N", 0.3359, 0.7221, 0.9615]]}, "definitions": "The barrier for holes is the channel's valence edge less the insulator's, and that for electrons is the insulator's conduction edge less the channel's. By our own rule, the glass's valence edge passes over one filled level for every 20 anions, which in oxides usually puts it 0.2 to 0.7 eV under the highest, and with nitrogen can put it further. Its conduction edge passes over up to as many empty levels that are spread over fewer than ten atoms.", "run_times": ["r²SCAN and HSE06 on the channel's crystal (8 atoms): 8 s on 16 vCPUs (Intel Xeon).", "melt, quench and vibrations of the glass with PET-MAD, 6 runs (115 atoms): 854 to 1,051 s each on 4 vCPUs (Intel Xeon).", "r²SCAN relaxation of the glass in the DFT code, 6 runs (115 atoms): 236 to 653 s each on 16 vCPUs (AMD EPYC, Intel Xeon).", "levels of the glass in the DFT code, once with HSE06 and twice with dielectric-dependent PBE0, 6 runs (115 atoms): 371 to 862 s each on 16 vCPUs (AMD EPYC, Intel Xeon).", "melt and quench of the insulator on the channel with PET-MAD, 10 runs (288 atoms): 654 to 2,501 s each on 16 vCPUs (AMD EPYC, Intel Xeon).", "r²SCAN relaxation of the stack in the DFT code, 10 runs (384 atoms): 278 to 781 s each on 16 vCPUs (AMD EPYC, Intel Xeon)."]}